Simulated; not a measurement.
{"formula": "CaSiAs2", "space_group": "I-42d", "property": "elastic stiffness", "method": {"name": "r²SCAN, from the stresses under small strains with the atoms relaxed, at 0 K", "program": "dft", "known_error": "In our tests of r²SCAN on semiconductors and insulators without moments, the bulk modulus was typically 6% from the measured one (167 crystals), and the shear modulus 4%, mostly too high (57)."}, "notes": ["The remaining notes are on the crystal's structure and ground state.", "The gap in r²SCAN is typically 20 to 30% too narrow, by our tests."], "caution": "Some of these results are doubtful; see the notes after them.", "structure": {"cell": {"a": 6.816, "c": 8.319}, "sites": [["Ca", "4a", 0, 0, 0], ["Si", "4b", 0, 0, 0.5], ["As", "8d", 0.322, 0.25, 0.125]], "relaxed_in": "r²SCAN", "starting_structure": "a calculated one from the Alexandria database"}, "values": {"bulk_modulus_GPa": null, "shear_modulus_GPa": null, "young_modulus_GPa": null, "poisson_ratio": null, "elastically_stable": null, "elastic_constants_GPa": null, "density_g_per_cm3": 3.75}, "ground_state": {"method": "r²SCAN", "program": "dft", "energy_above_hull_meV_per_atom": 73, "magnetic_order": "none"}, "notes_on_the_results": {"notes": ["A strain of about 1% moves atoms by up to 0.17 Å, too far for the stresses to be taken as linear in it, so there are no reliable elastic constants. The crystal is very soft along that motion, or unstable. Atoms of the site Ca move furthest, one of them roughly along c, under the strain ε₃ = +1%, ε₆ = −1.5% (x along a and y in the plane of a and b).", "A linear fit to the stresses all the same gives, in GPa, C₁₁ = 129, C₁₂ = 46.5, C₁₃ = 36.7, C₃₃ = 43.5, C₄₄ = 22.8, C₆₆ = −75.9 (atoms relaxed under strains of about 1%, x along a and y in the plane of a and b). By those the crystal would be mechanically unstable, but such a fit can't show that it is. These numbers may be far off, and don't count as results."]}, "run_times": {"this_property": ["r²SCAN relaxation in a fixed cell for the elastic constants, 2 runs (8 atoms, 5×5×5 k-mesh): 13 s (5 steps) and 13 s (4 steps) on 16 vCPUs (AMD EPYC).", "r²SCAN relaxation in a fixed cell for the elastic constants, 2 runs (8 atoms, 5×5×5 k-mesh, 5 steps): 28 to 34 s each on 4 vCPUs (AMD EPYC).", "Together these used 11 vCPU-minutes."]}}